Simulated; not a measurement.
{"step": "CH3CHCH* → CH3CCH* + H*", "face": "D0₂₃-ZrAl₃(110)", "about": "Part of a network of reactions for the thermal atomic layer deposition of ZrAl3 on itself. The slab was cut from the crystal at rev-vdW-DF2's lattice (a = 4.007, c = 17.296 Å), and is 8.6 Å thick, with its lowest 57% of atoms held and Al outermost. In rev-vdW-DF2 it had the lowest surface energy of 26 endings of 5 low-index faces that aren't polar, each in its smallest cell, at chemical potentials midway between those of the film's equilibria with its two neighbouring solids. In rev-vdW-DF2's tests of this slab with Cl, CO and an adatom, a finer k-mesh than the energies' moved an energy of adsorption by up to 0.03 eV (1.9%), a wider cell (where the site was the same) by 0.01 eV (0.7%), and more held layers by 0.05 eV (3.6%), where the percentages are of those energies' mean size. The film is taken to be this form of the crystal, though it may grow in another, or be amorphous.", "method": "Plane-wave PAW DFT in our DFT code. rev-vdW-DF2 made the structures and vibrations, from starts that learned potentials proposed, and r²SCAN+rVV10, optB88-vdW and RPBE are single points on those structures. optB88-vdW is close kin to rev-vdW-DF2, so their agreement shows little, and RPBE has no dispersion, so it binds large fragments too weakly. A star marks what is adsorbed. Each fragment is alone in its cell on a clean face, where a film that grows is crowded and rough. Energies are electronic, with no zero-point energy unless they say so. The slab is Al66Zr18, with its lowest 48 atoms held, in a cell of 1.47 nm² by 25 Å, with a dipole correction. Its k-mesh is 2×2 shifted for structures and 3×3 shifted for energies, which are extrapolated from a Gaussian smearing of 0.2 eV. Each energy had a search for lower electronic states. rev-vdW-DF2's also tested for a magnet, and the other methods have spin only where it found one. Wavenumbers are with the slab held still, so by the reduced mass the stretch of a bond to one of its atoms is too low, by up to about half where that atom is much the lighter. Reactants and products are each at their lowest found, and apart, from runs that aren't among those timed here. Atoms count as bonded within 1.22 times the sum of their covalent radii plus 0.1 Å, and hollows of different stacking aren't told apart.", "search": "The learned potential PET-MAD began 18 scans and 40 guesses with the bonds half made, and refined the lowest, which it also tried at 24 other places. Another learned potential climbed from 32 copies of the lowest tops. DFT tried 4 of the lowest paths, and a lower one may exist. Moves between sites and conformers are taken to be faster than the step. One calculator jumped between all these structures, which is the likely cause of any warning on its trajectory's energy.", "known_errors": ["Against 15 barriers of small molecules on Ru, Rh, Ir and NiAl, derived from measurements (three are those of functionals that match molecular beams, one of them RPBE), the mean absolute error was 0.41 eV (46% of the mean size) in rev-vdW-DF2, 0.50 (55%) in r²SCAN+rVV10, 0.35 (39%) in optB88-vdW and 0.16 (18%) in RPBE. On average rev-vdW-DF2 put the 7 from the gas 0.56 eV (77%) too low, the 5 splittings on the surface 0.29 eV (31%) too low and the 3 recombinations 0.28 eV (22%) too high. In rev-vdW-DF2, 29 differences between them of over 0.2 eV (0.87 on average) were 58% off, and 86% had the right sign. So rev-vdW-DF2 missed our pass mark (0.2 eV and 25%, with differences under 50% off and 85% right in sign). RPBE met it. Trends between faces are barely tested. No measured case had a halogen, a precursor or a large ligand, or was on Mo or a silicide.", "A random 162 steps were searched again on PET-MAD alone, about three times as hard and from another seed. In rev-vdW-DF2 its top was over 0.1 eV lower (about 14% of a typical barrier) in 24, and that much higher in 11. Only 10 of the lower ones were converged saddles that lead to the products, and those were at most 0.5 eV lower.", "As a test of the program alone, VASP made r²SCAN+rVV10 single points on the same structures for 1099 steps of smaller fragments without spin. Its barriers differed from our DFT code's by a mean 0.004 eV (0.6% of their mean size), and by at most 0.03."], "outcome": "The top is a saddle that was converged on DFT's forces, with a negative curvature along its mode. DFT relaxations from its two sides gave the structures before and after it. Those could stop at 0.05 eV/Å, so either may be a shelf and no true minimum.", "top_above_the_reactants_eV": {"rev-vdW-DF2": 0.95, "r²SCAN+rVV10": 0.96, "optB88-vdW": 1.03, "RPBE": 1.34, "range": "0.39 eV, 36% of their mean size (0.08 eV without RPBE)"}, "reaction_energy_eV": {"rev-vdW-DF2": -0.08, "r²SCAN+rVV10": -0.15, "optB88-vdW": -0.05, "RPBE": 0.28, "range": "0.43 eV, 307% of their mean size (0.10 eV without RPBE)", "signs": "differ, but only by RPBE's"}, "rates": {"about": "By transition-state theory, at kT/h over the highest in free energy of the top and the two sides, with no tunnelling, diffusion or count of equivalent paths. Where two fragments meet, a constant is per site, and is to be multiplied by both coverages. The adsorbate's atoms vibrate harmonically on a rigid slab, with imaginary modes and those under 50 cm⁻¹ raised to that, which understates the entropy of what is loosely bound.", "°C": [200, 300, 400], "forward": {"rev-vdW-DF2_zero_point_change_to_the_top_eV": -0.18, "rev-vdW-DF2_prefactor_over_the_top_at_300_°C_per_s": "3.1e+12", "log10_rate_constant_per_s": {"rev-vdW-DF2": [4.2, 5.7, 6.8], "r²SCAN+rVV10": [4.1, 5.6, 6.7], "optB88-vdW": [3.4, 5.0, 6.1], "RPBE": [0.0, 2.2, 3.8], "range": [4.2, 3.5, 3.0], "range_without_RPBE": [0.8, 0.7, 0.7]}}, "backward": {"rev-vdW-DF2_zero_point_change_to_the_top_eV": -0.01, "rev-vdW-DF2_prefactor_over_the_top_at_300_°C_per_s": "1.3e+13", "log10_rate_constant_per_s": {"rev-vdW-DF2": [2.2, 4.2, 5.5], "r²SCAN+rVV10": [1.5, 3.5, 5.0], "optB88-vdW": [1.7, 3.7, 5.2], "RPBE": [1.9, 3.9, 5.3], "range": [0.7, 0.7, 0.5], "range_without_RPBE": [0.7, 0.7, 0.5]}}}, "in_rev-vdW-DF2": {"apart": {"CH3CHCH*": "C to 2 Al; C to 1 Al", "CH3CCH*": "C to 2 Al and 1 Zr (×2)", "H*": "H to 2 Al"}, "along_the_path": {"before": {"eV_against_the_top_on_the_structures_mesh": -0.3, "parting_C3–H4_Å": 1.16, "bonded": "C to 2 Al and 1 Zr (×2); H to 1 Zr"}, "top": {"eV_against_the_top_on_the_structures_mesh": 0.0, "parting_C3–H4_Å": 1.61, "bonded": "C to 2 Al and 1 Zr (×2); H to 1 Al and 1 Zr"}, "after": {"eV_against_the_top_on_the_structures_mesh": -0.67, "parting_C3–H4_Å": 2.72, "bonded": "C to 2 Al and 1 Zr (×2); H to 2 Al and 1 Zr"}}, "at_the_top": {"bonds_to_the_slab_Å": {"C1–Al(s)": [2.03, 2.06], "C1–Zr(s)": [2.51], "C3–Al(s)": [2.1, 2.35], "C3–Zr(s)": [2.45], "H4–Al(s)": [1.91], "H4–Zr(s)": [1.99]}, "own_bonds_Å": {"C1–H2": 1.1, "C1–C3": 1.48, "C3–C5": 1.51, "C5–H6": 1.1, "C5–H7": 1.1, "C5–H8": 1.1}, "bader_charge_e": -2.25, "bader_charges_e": {"C1": -1.16, "H2": 0.03, "C3": -0.69, "H4": -0.47, "C5": 0.02, "H6": 0.01, "H7": 0.01, "H8": 0.0}, "work_function_eV": {"clean": 4.21, "with_it": 3.94}, "d_band_centre_of_the_bonded_atoms_when_clean_eV": 1.24, "largest_move_of_a_slab_atom_Å": 0.49, "wavenumbers_cm-1": "879i 32 134 147 259 325 437 504 531 841 866 886 987 991 1113 1151 1340 1359 1410 1426 2905 2931 2967 3010", "structure_Å": "C1 0.00 0.00 0.77; H2 0.36 -0.37 1.75; C3 -1.00 1.09 0.83; H4 -2.41 0.68 0.16; C5 -1.49 1.56 2.18; H6 -2.08 0.77 2.67; H7 -0.63 1.78 2.84; H8 -2.11 2.46 2.10; Zr(s) 0.98 -0.91 -1.35; Al(s) 0.80 1.70 -0.07; Al(s) -1.56 -1.02 -0.02; Zr(s) -1.85 1.86 -1.34"}}, "run_times": ["a search for a fragment's poses with the learned potential PET-MAD (92 atoms): 514 s on 16 vCPUs (Intel Xeon).", "a search for a step's saddles with the learned potential PET-MAD (92 atoms): 736 s on 16 vCPUs (AMD EPYC).", "rev-vdW-DF2 search for a saddle and its ends in our DFT code, with the learned potential PET-MAD choosing the steps, 2 runs (92 atoms): 278 to 678 s each on 16 vCPUs (AMD EPYC).", "rev-vdW-DF2 relaxation of a slab in our DFT code (84 atoms): 34 s on 16 vCPUs (Intel Xeon).", "rev-vdW-DF2 single point on a slab in our DFT code, with a search for lower electronic states, 3 runs (84 to 92 atoms): 63 to 272 s each on 16 vCPUs (AMD EPYC, Intel Xeon).", "r²SCAN+rVV10 single point on a slab in our DFT code, with a search for lower electronic states, 2 runs (84 to 92 atoms): 99 to 171 s each on 16 vCPUs (AMD EPYC, Intel Xeon).", "optB88-vdW single point on a slab in our DFT code, with a search for lower electronic states, 2 runs (84 to 92 atoms): 49 to 56 s each on 16 vCPUs (AMD EPYC).", "RPBE single point on a slab in our DFT code, with a search for lower electronic states, 2 runs (84 to 92 atoms): 31 to 64 s each on 16 vCPUs (AMD EPYC, Intel Xeon).", "searches for saddles and their ends with a learned potential, and not DFT (92 atoms): 7 s on one shared H100.", "rev-vdW-DF2 force constants of an adsorbate by finite differences in our DFT code, 2 runs (92 atoms): 306 to 388 s each on 16 vCPUs (AMD EPYC)."]}